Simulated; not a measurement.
{"formula": "Ba2La(CO3)3F", "space_group": "P2_1/m", "property": "band gap under pressure", "method": {"name": "r²SCAN, from cells of slightly less and more volume with the shape and atoms relaxed, at 0 K", "program": "dft", "known_error": "In our tests of r²SCAN on nine mostly stiff crystals without moments, the gap's dE/d ln V was on average 1.0 eV from the measured one and its dE/dP 7 meV per GPa, though a soft crystal's error per GPa can be many times that."}, "notes": ["The remaining notes are on the crystal's structure and ground state.", "The gap in r²SCAN is typically 20 to 30% too narrow, by our tests."], "caution": "Some of these results are doubtful; see the notes after them.", "values": {"gap_slope_with_pressure_meV_per_GPa": null, "gap_slope_with_log_volume_eV": null, "least_direct_gap_slope_with_log_volume_eV": null, "hydrostatic_bulk_modulus_GPa": 69.8}, "structure": {"cell": {"a": 6.656, "b": 5.118, "c": 13.144, "beta": 102.64}, "sites": [["Ba", "2e", 0.2152, 0.25, 0.4251], ["Ba", "2e", 0.2742, 0.25, 0.0835], ["La", "2e", 0.2262, 0.25, 0.7384], ["C", "2e", 0.6681, 0.25, 0.372], ["C", "2e", 0.7459, 0.25, 0.0718], ["C", "2e", 0.7856, 0.25, 0.7734], ["O", "2e", 0.611, 0.25, 0.799], ["O", "2e", 0.8083, 0.25, 0.3171], ["O", "2e", 0.8664, 0.25, 0.0086], ["O", "4f", 0.1221, 0.5338, 0.2375], ["O", "4f", 0.3215, 0.5322, 0.8989], ["O", "4f", 0.4016, 0.5309, 0.6039], ["F", "2e", 0.9814, 0.25, 0.5711]], "relaxed_in": "r²SCAN", "starting_structure": "a calculated one from the Materials Project"}, "ground_state": {"method": "r²SCAN", "program": "dft", "energy_above_hull_meV_per_atom": 0, "band_gap_eV": 4.81, "magnetic_order": "none"}, "notes_on_the_results": {"notes": ["With 2% less and more volume (steps of 0.02 in ln V), and the shape and atoms relaxed, the pressure changes by +1.46 and −1.33 GPa, which is a bulk modulus of 69.8 GPa. Each 1% of volume changes a by 0.30%, b by 0.27% and c by 0.39%, and the angles too.", "The r²SCAN gap changes by +87 meV when squeezed and by −96 meV when stretched. Those make no single slope. The squeezed side alone gives a dE/d ln V of −4.33 eV and the stretched side −4.79, and neither counts as a result.", "The least direct gap changes by +86 meV when squeezed and by −98 meV when stretched. Those make no single slope. The squeezed side alone gives a dE/d ln V of −4.30 eV and the stretched side −4.91, and neither counts as a result."]}, "run_times": {"this_property": ["r²SCAN relaxation in a fixed cell, 7 runs (32 atoms, 100 k-points): from 26 s (3 steps) to 57 s (7 steps) on 16 vCPUs (AMD EPYC), summing to 4.5 min.", "r²SCAN single point with band energies, 3 runs (32 atoms, 24 k-points): from 15 s to 17 s (both of those: bands at 34 k-points) on 16 vCPUs (AMD EPYC), summing to 47 s.", "Together these used 85 vCPU-minutes."]}}